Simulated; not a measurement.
{"formula": "ZnSnSbAs", "space_group": "R3m", "property": "Seebeck coefficient against doping and temperature", "of": {"carriers": "holes"}, "method": {"name": "Boltzmann equation at a constant relaxation time, on HSE06's bands with spin–orbit coupling, as our own script fitted them to its levels and r²SCAN's", "program": "The DFT code and BoltzTraP2 26.3.1", "known_error": "In our tests on five undoped semimetals at 300 K, it had the wrong sign in two, and missed the measured coefficients by 8 to 79 μV/K, while it gave another, Fe₂VAl, a false gap of about 1 eV. In later tests with the DFT code on ScAs and WSi₂, whose bands overlap by over 1 eV, it had the right signs, and missed their small coefficients by up to 7 μV/K. In our tests on 16 doped crystals with gaps under 1 eV in r²SCAN, it missed 66 measured coefficients by 20 μV/K in the median, and nine in ten by under 70."}, "notes": ["BoltzTraP2 interpolated the bands from 396 k-points that symmetry leaves distinct, and misses further points near the edges by about 1 meV.", "Each mass is that of one parabolic band with as many holes and the same conductivity or Seebeck coefficient. Those are of the holes alone, and count the undoped crystal's own among them.", "The values without an axis are for grains of all orientations side by side.", "While one sign of carrier conducts, the coefficient depends on how the relaxation time changes with energy, and not on its length. The second set of values has scattering in proportion to the density of states, which in doped crystals missed measurements by more, nearly always falling short, and sometimes had the wrong sign.", "Doping only moves the Fermi level in the static crystal's bands, which is crude at 10²¹ per cm³. Phonon drag and polarons are left out, and whether the crystal can be so doped or so heated isn't calculated."], "caution": "Some of these results are doubtful; see the notes after them.", "values": {"net_doping_per_cm3": [1e+18, 1e+19, 1e+20, 1e+21], "seebeck_coefficient_microvolt_per_K": {"300 K": [272, 124, 68, null], "600 K": [27, 219, 128, null], "900 K": [-71, 91, 175, null]}, "seebeck_coefficient_with_scattering_by_density_of_states_microvolt_per_K": {"300 K": [186, 40, 18, null], "600 K": [117, 114, 36, null], "900 K": [0, 70, 63, null]}, "seebeck_coefficient_by_axis_microvolt_per_K": {"a": {"300 K": [269, 120, 67, null], "600 K": [104, 221, 126, null], "900 K": [-3, 140, 173, null]}, "c": {"300 K": [311, 166, 79, null], "600 K": [-246, 204, 145, null], "900 K": [-242, -102, 188, null]}}, "conductivity_over_relaxation_time_1e18_per_ohm_m_s": {"300 K": [0.18, 1.3, 7.7, null], "600 K": [0.38, 1.1, 7.6, null], "900 K": [1.5, 1.6, 7.3, null]}, "conductivity_over_relaxation_time_by_axis_1e18_per_ohm_m_s": {"a": {"300 K": [0.25, 1.8, 9.9, null], "600 K": [0.45, 1.4, 9.8, null], "900 K": [1.6, 1.9, 9.4, null]}, "c": {"300 K": [0.034, 0.34, 3.1, null], "600 K": [0.25, 0.36, 3.1, null], "900 K": [1.3, 0.99, 3.1, null]}}, "undoped_seebeck_coefficient_microvolt_per_K": {"300 K": -4, "600 K": -84, "900 K": -90}, "undoped_seebeck_coefficient_with_scattering_by_density_of_states_microvolt_per_K": {"300 K": 282, "600 K": 67, "900 K": -11}, "undoped_seebeck_coefficient_by_axis_microvolt_per_K": {"a": {"300 K": 134, "600 K": 3, "900 K": -24}, "c": {"300 K": -478, "600 K": -314, "900 K": -252}}, "undoped_conductivity_over_relaxation_time_1e18_per_ohm_m_s": {"300 K": 0.014, "600 K": 0.38, "900 K": 1.5}, "undoped_conductivity_over_relaxation_time_by_axis_1e18_per_ohm_m_s": {"a": {"300 K": 0.017, "600 K": 0.41, "900 K": 1.6}, "c": {"300 K": 0.0097, "600 K": 0.31, "900 K": 1.3}}, "undoped_carriers_of_each_sign_per_cm3": {"300 K": 4.2e+16, "600 K": 1.5e+18, "900 K": 6.9e+18}, "fermi_level_below_the_valence_band_top_eV": {"300 K": [-0.01, 0.07, 0.22, null], "600 K": [-0.07, 0.02, 0.2, null], "900 K": [-0.08, -0.03, 0.16, null]}, "conductivity_mass_in_electron_masses": {"300 K": [0.16, 0.21, 0.37, null], "600 K": [0.25, 0.27, 0.37, null], "900 K": [0.32, 0.33, 0.39, null]}, "seebeck_mass_in_electron_masses": {"300 K": [0.18, 0.22, 0.5, null], "600 K": [0.28, 0.32, 0.53, null], "900 K": [0.42, 0.44, 0.58, null]}, "highest_power_factor_over_relaxation_time_1e10_W_per_m_K2_s": {"300 K": 4.4, "600 K": 16, "900 K": 31}, "doping_at_that_power_factor_per_cm3": {"300 K": 5e+20, "600 K": 5e+20, "900 K": 5e+20}, "seebeck_coefficient_at_that_power_factor_microvolt_per_K": {"300 K": 36, "600 K": 73, "900 K": 102}, "with_a_coefficient_of_at_least_100_microvolt_per_K": {"highest_power_factor_over_relaxation_time_1e10_W_per_m_K2_s": {"300 K": 2.2, "600 K": 15}, "doping_at_that_power_factor_per_cm3": {"300 K": 2e+19, "600 K": 2e+20}, "seebeck_coefficient_at_that_power_factor_microvolt_per_K": {"300 K": 101, "600 K": 100}}, "gap_of_these_bands_eV": 0.24}, "structure": {"cell": {"a": 4.262, "c": 21.247}, "sites": [["Zn", "3a", 0, 0, 0], ["Sn", "3a", 0, 0, 0.4716], ["Sb", "3a", 0, 0, 0.8686], ["As", "3a", 0, 0, 0.3502]], "relaxed_in": "r²SCAN+rVV10", "starting_structure": "a calculated one from the Alexandria database"}, "ground_state": {"method": "r²SCAN+rVV10", "program": "dft", "energy_above_hull_meV_per_atom": 40, "magnetic_order": "none"}, "notes_on_the_results": {"notes": ["The bands are r²SCAN's, corrected by a fit to HSE06's own levels at 56 k-points. Near the edges the fit misses a point that is left out of it by about 2 meV, on average.", "The bands have a gap of 0.24 eV, against an overlap of 0.02 eV in r²SCAN with spin–orbit coupling.", "Within 0.3 eV of their top, the valence bands have maxima at Γ (one valley) and at Γ (one valley, 0.26 eV lower).", "The undoped crystal's own electrons and holes change the coefficient by 10 μV/K or more up to 10¹⁹ per cm³ at 600 K and up to 10¹⁹ at 900 K, and the second set's often at heavier doping and lower temperature too. Those values, of which some even have their sign reversed, hang on the gap, and on giving electrons and holes the same relaxation time.", "The undoped values hang on the gap, and the coefficient above all on the assumption that electrons and holes have the same relaxation time. At 300 and 600 K the two sets disagree even in its sign, so the bands alone don't settle it. At 300 K they hold only for a perfect crystal, since a real one's defects can outnumber so few carriers.", "A null Seebeck coefficient at one doping is where the Fermi level would lie over 0.5 eV beyond the gap, which wasn't calculated.", "The highest power factor is sought among the dopings of 10¹⁷ to 10²¹ per cm³ that give the coefficient the carriers' own sign, and leave the Fermi level within 0.5 eV of the gap. At 300 and 600 K its coefficient is under 100 μV/K in size, so the carriers' own conduction of heat would leave a poor thermoelectric.", "The remaining notes are on the crystal's structure and ground state.", "In r²SCAN+rVV10, a gap as narrow as this crystal's is often half the real one, or less."]}, "run_times": {"this_property": ["r²SCAN single point, 2 runs (4 atoms): 4 s (108 k-points) and 7 s (392 k-points) on 4 vCPUs (AMD EPYC).", "r²SCAN single point with band energies, 4 runs (4 atoms, 242 k-points): from 6 s (bands at 15 k-points) to 16 s (bands at 150 k-points) on 4 vCPUs (AMD EPYC), summing to 35 s.", "r²SCAN+SOC single point with band energies, 3 runs (4 atoms, 196 k-points): from 13 s (bands at 10 k-points) to 20 s (bands at 48 k-points) on 4 vCPUs (AMD EPYC), summing to 47 s.", "r²SCAN+SOC single point with band energies, 3 runs (4 atoms, 196 k-points): from 14 s (bands at 116 k-points) to 19 s (bands at 162 k-points) on 16 vCPUs (AMD EPYC), summing to 50 s.", "Gaussian-process model of a hybrid's correction to the bands, 3 runs: 1 to 2 s each on 4 vCPUs (Intel Xeon), summing to 4 s.", "HSE06+SOC single point with band energies, 2 runs (4 atoms, 64 k-points, light settings): 1.7 min (bands at 26 k-points) and 1.8 min (bands at 20 k-points) on 16 vCPUs (AMD EPYC).", "BoltzTraP2, band interpolation and Boltzmann transport (4 atoms, 10 bands, 396 irreducible k-points): 24 s on 4 vCPUs (Intel Xeon).", "BoltzTraP2, band interpolation and search for valleys (4 atoms, 10 bands, 396 irreducible k-points): 18 s on 4 vCPUs (Intel Xeon).", "Together these used 79 vCPU-minutes."]}}